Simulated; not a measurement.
{"formula": "MnGaGe", "space_group": "P4/nmm", "property": "core-level shift in X-ray photoemission", "of": {"line": "Ga 2p", "reference": "gallium, in space group 64"}, "method": {"name": "r²SCAN without spin–orbit coupling, with a core electron lifted to the Fermi level on one atom in a supercell of 24 atoms, and the valence electrons relaxed (ΔSCF). Our own script subtracts the reference crystal's result", "program": "VASP 6.6.1", "known_error": "Our only tests on magnets were ten lines of Fe, Co, Ni, NiO, Co₃Sn₂S₂, CuBi₂O₄ and VN (to which r²SCAN gives moments), of which divalent Cu's lay 1.5 eV below the measured one, and the others from 0.7 below to 0.4 above, while in ionic oxides without moments most lines were about 1 eV too high."}, "notes": ["A positive shift is a higher binding energy than the reference's. The initial-state part is from the level's depth in the ground state, and the screening part is positive where the hole is screened less well than in the reference. Satellites, vibrations and surfaces are left out.", "The level's depth is from the crystal's own cell, and the screening part from two runs of the supercell with the same settings, with the hole and without. There the hole's atom is a species of its own, and the others may have softer PAW files.", "The reference was calculated at its measured structure.", "The remaining notes are on the crystal's structure and ground state.", "r²SCAN can give a metal moments that are too large, or that the real one lacks, and can choose the wrong order.", "r²SCAN's large moments on Mn made several metals' volumes over 5% too large in our tests."], "values": {"binding_energy_from_the_fermi_level_eV": 1116.38, "binding_energy_shift_eV": -0.02, "initial_state_part_eV": -0.07, "screening_part_eV": 0.04, "counted_from": "the Fermi level", "reference_counted_from": "the Fermi level"}, "structure": {"origin_choice": 2, "cell": {"a": 4.055, "c": 5.904}, "sites": [["Mn", "2a", 0.75, 0.25, 0], ["Ga", "2c", 0.25, 0.25, 0.2995], ["Ge", "2c", 0.25, 0.25, 0.7227]], "relaxed_in": "r²SCAN", "starting_structure": "a calculated one from the Materials Project"}, "ground_state": {"method": "r²SCAN", "program": "our DFT code", "energy_above_hull_meV_per_atom": 41, "magnetic_order": "antiferromagnetic"}, "notes_on_the_results": {"notes": ["The spins were started in the crystal's antiferromagnetic order. The reference, gallium, is calculated with no moments allowed, so any shift includes what the moments themselves do."]}, "run_times": {"this_property": ["VASP, r²SCAN ground state with its core levels, 2 runs: 1.8 min (6 atoms, 864 k-points, spin-polarised) and 2.0 min (4 atoms, 2,700 k-points) on 16 vCPUs (AMD EPYC).", "VASP, r²SCAN ΔSCF core-level binding energy from a ground state and a core-hole run, 2 runs: 2.7 min (32 atoms, 36 k-points) and 4.2 min (24 atoms, 75 k-points, spin-polarised) on 16 vCPUs (AMD EPYC).", "Together these used 2.8 vCPU-hours.", "Its runs, timed or not, include those on its reference."]}}